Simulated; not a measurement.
{"formula": "K3NiOs2O9", "space_group": "P-3m1", "property": "altermagnetism and spin splitting", "method": {"name": "r²SCAN+U (U = 2.4 eV on Ni)", "program": "dft", "known_error": "Its classing of a given order agreed with a second analysis for all 137 antiferromagnets in our tests, so it is as sure as the calculated order and structure."}, "notes": ["These values belong to the calculated collinear order, which may well not be the real one, and another order would have others.", "The values leave out spin–orbit coupling.", "The remaining notes are on the crystal's structure and ground state.", "A non-collinear magnetic order, of which none was calculated, may be lower.", "The magnetic orders were compared without spin–orbit coupling, which is strong on Os, and can change which is lowest.", "r²SCAN+U can choose the wrong magnetic order, or give one to a crystal that really has none."], "caution": "The crystal's structure or ground state is in some doubt; see the notes after the results.", "structure": {"cell": {"a": 5.516, "c": 6.821}, "sites": [["K", "1a", 0, 0, 0], ["K", "2d", "1/3", "2/3", 0.3412], ["Ni", "1b", 0, 0, 0.5], ["Os", "2d", "1/3", "2/3", 0.8312], ["O", "3e", 0.5, 0, 0], ["O", "6i", 0.1734, 0.8266, 0.6814]], "relaxed_in": "r²SCAN+U (U = 2.4 eV on Ni)", "starting_structure": "a calculated one from the Alexandria database"}, "values": {"is_altermagnet": false, "largest_spin_moment_within_a_sphere_μB": 1.76}, "ground_state": {"method": "r²SCAN+U", "program": "dft", "energy_above_hull_meV_per_atom": 39, "magnetic_order": "antiferromagnetic"}, "notes_on_the_results": {"notes": ["In the calculated order, spins are opposed in 2/3 of the Ni–Ni pairs at 5.52 Å and in none at 6.82 Å. The real crystal's pattern can be another.", "It isn't an altermagnet, since a translation takes one spin's atoms to the other's, which makes the two spins' bands the same at every k-point. None of the orders that were searched is one.", "The remaining notes are on the crystal's structure and ground state.", "The crystal comes out as a metal with its U, which suits insulators: a U favours moments, and an order of charges or orbitals that would open a gap can be missed.", "Spin–orbit coupling takes the ground state's density of states at the Fermi level from 0.17 to 0.30 per eV per atom."]}}